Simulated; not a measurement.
{"formula": "Na2BiNpO6", "space_group": "P2_1/c", "property": "refractive index and optical absorption", "method": {"name": "r²SCAN by independent particles, moved to HSE06's gap, without excitons, local fields, phonons or spin–orbit coupling", "program": "dft", "known_error": "In our tests on 54 crystals with direct gaps over 1.2 eV, it missed the refractive index measured below the gap by 3% on average, while Abbe numbers were about a quarter too high, and absorption near the edge was often only half the measured."}, "notes": ["The onsets share the error of HSE06's gap. In our three tests on gaps that end in an empty f level, HSE06 without spin–orbit coupling lay 0 to 1.1 eV above the measured optical gap.", "The remaining notes are on the crystal's structure and ground state.", "Where empty 5f levels set the gap, that in r²SCAN can be far narrower than a hybrid functional's, and we haven't tested it against measurement.", "With spin–orbit coupling a gap in r²SCAN is usually too narrow, so it needn't be nearer the real one than the gap without."], "caution": "Some of these results are doubtful; see the notes after them.", "values": {"refractive_index_at_long_wavelengths": 2.36, "electronic_permittivity": 5.58, "refractive_index_at_589_nm": 2.58, "refractive_index_at_589_nm_by_polarisation": {"at 20° from a": 2.56, "at 54° from c": 2.59, "along b": 2.6}, "birefringence_at_long_wavelengths": 0.017, "birefringence_at_589_nm": 0.041, "abbe_number": null, "onset_of_direct_absorption_at_1_per_μm_eV": 2.61, "onset_above_band_gap_eV": 0.77, "onset_of_direct_absorption_at_10_per_μm_eV": 2.85, "direct_absorption_at_589_nm_per_μm": 0.25, "efficiency_of_an_ideal_solar_cell_0.5_μm_thick_by_direct_absorption_percent": 9.7}, "structure": {"cell": {"a": 5.747, "b": 5.928, "c": 10.061, "beta": 124.75}, "sites": [["Na", "4e", 0.2384, 0.0449, 0.7472], ["Bi", "2a", 0, 0, 0], ["Np", "2d", 0.5, 0, 0.5], ["O", "4e", 0.1583, 0.1775, 0.4471], ["O", "4e", 0.2666, 0.7154, 0.4372], ["O", "4e", 0.379, 0.0481, 0.2693]], "relaxed_in": "r²SCAN", "starting_structure": "a calculated one from the Alexandria database"}, "ground_state": {"method": "r²SCAN", "program": "dft", "energy_above_hull_meV_per_atom": 59, "magnetic_order": "none"}, "notes_on_the_results": {"notes": ["Every transition is moved up by 1.34 eV, which makes the least direct gap 1.84 eV, as in HSE06. That is also its band gap.", "The transition across r²SCAN's least direct gap, at Γ, is forbidden or nearly so: its Kane energy 2|p|²/m is under 0.01 eV. The first transition at that point whose mean Kane energy is 1 eV or more lies 2.33 eV higher.", "Direct absorption that is under 1 per μm, but can still matter in a thick piece, begins at the least direct gap of 1.84 eV.", "Some polarisation reaches 1 per μm at 2.53 eV, and at 2.68 eV all of them do, a spread of 0.15 eV. The first polarisation lies at 20° from c and the last at 12° from a, 48° apart.", "Up to 9 eV, the mean ε₂, smoothed by 0.1 eV, has peaks of 5.5 at 3.2 eV, 12 at 4.3 eV, 5.7 at 6.2 eV and 6.4 at 6.9 eV.", "Light of 589 nm lies above the direct gap, so the index there is the real part of a complex one, which we haven't tested and which can change fast with the wavelength. The mean index rises by 0.2816 from 656 to 486 nm, for an Abbe number of 5.6, which doesn't count, since the crystal absorbs at or near those wavelengths.", "Sunlight (AM1.5G) offers 18.5 mA/cm² above the band gap of 1.84 eV, of which a film 500 nm thick on a mirror, with no reflection at its front, absorbs 7.0. With only the radiative loss of a perfect absorber with that gap, a film's efficiency would be 9.7%. That is as uncertain as the absorption near the edge.", "The shift exceeds the gap that it corrects, so the strength of the absorption near the edge is uncertain. With an empty 5f shell, the real absorption can begin far under HSE06's gap. UO₃'s begins about 1 eV under it (Wei et al., Chem. Sci. 16, 6744, 2025), and uranyl salts absorb from 2.5 eV (Skrodzki et al., Sci. Rep. 8, 11629, 2018), though our HSE06 gives UO₂F₂ a gap of 5.0 eV. If p, d or f levels of Bi and Np form a band edge, spin–orbit coupling mixes them, which can brighten a weak or forbidden transition, though not one that parity forbids, and can shrink the spread between polarisations. r²SCAN misplaces the f levels of Np, so the transitions from or to them are unreliable.", "Spin–orbit coupling, which is left out, narrows the least direct gap by 0.46 eV, and may move the onsets by as much. The absorption at 589 nm could then be much stronger. A solar cell's efficiency could be far from this one."]}, "run_times": {"this_property": ["HSE06 single point with band energies (20 atoms, 60 k-points, bands at 6 k-points): 4.2 min on 16 vCPUs (AMD EPYC).", "r²SCAN single point with independent-particle optics, 2 runs (20 atoms, 120 k-points): 11 s (1 k-point for the optics, 50 empty bands) and 3.4 min (85 empty bands, k·p interpolation between the k-points) on 16 vCPUs (AMD EPYC).", "Together these used 2.1 vCPU-hours."]}}